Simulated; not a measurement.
{"material": "amorphous Al₁O₁.₂₉N₀.₁₄ on 4H-SiC", "family": "amorphous insulators on GaN and silicon carbide", "design": {"channel": "4H-SiC", "host": "Al", "guest": "Al", "share": 0.2, "nitrogen": 0.1}, "what": "one cell of amorphous Al₁O₁.₂₉N₀.₁₄", "formula": "Al51N7O66", "method": "Quenched from the melt with the learned potential PET-MAD, which also gave the vibrations, and relaxed with its cell in r²SCAN (our DFT code). The gap with vibrations is from one snapshot, so its difference from the gap at rest is noisy. A gap is at Γ. It passes over one filled level for every 20 anions, and up to as many empty ones that are spread over fewer than ten atoms. Our DFT code is version 0.2.0, and VASP is version 6.6.1, in our patched build r10. PET-MAD gives forces in two ways, as the gradient of its energy and by a quicker direct prediction, which needn't agree with it. This cell was quenched with the gradient, and the glasses in the method's own check against measurements with the direct forces. The optical permittivity is from r²SCAN in VASP.", "check_against_measurements": {"summary": "Barriers for holes were compared with 18 photoemission values from three groups, mostly of simple oxides on GaN. A change of insulator within one group's values was 0.63 eV off, against 1.03 eV for predicting no change, but among the metal oxides alone it was hardly better than predicting no change. Barriers for electrons failed the same check (1.6 eV off, no better than no change), and oxynitrides, the interface's own dipole and the other properties are unchecked.", "properties": {"barrier for holes": {"bar": "missed, with an error in a change of 0.63 eV, where 0.5 was allowed and predicting no change gives 1.03", "least_change_taken_as_resolved": "0.65 eV"}}, "failed": {"barrier for electrons": "an error in a change of 1.63 eV, against a bar of 0.50 and 1.60 for predicting no change"}}, "known_limit": "Against 12 measured cases on GaN and SiC, ten of this method's conduction edges were within about 0.8 eV, as often high as low. MgO's was about 3 eV too low, and that of an oxide of Al and Ti 1.5 eV too high. So a change in the barrier for electrons between insulators was no better than predicting none.", "caveats": ["By our own rule, a cell is partly crystallised if its cations' strongest Bragg peak is over half a perfect crystal's. Glassy ones have 0.15 to 0.4 of it, and some lie between.", "The hybrid's gaps of these glasses can miss those of real films by about 2 eV either way. Silica's is 9.9 eV against a measured 8.9 (Afanas'ev and Stesmans, 2000), and MgO's barriers on GaN are 2.3 eV for holes and 0.1 for electrons, against a measured 1.2 and 2.8 (Supardan and colleagues, 2019)."], "quench_ps": 13.8, "partly_crystallised": false, "density_g_cm3": 3.14, "optical_permittivity_zz": 2.938, "gap_ev": {"r2scan": 4.132, "hse06": 5.088, "dielectric_dependent_pbe0": 6.706, "dielectric_dependent_pbe0_with_vibrations": 6.634}, "cations": {"Al": {"anions_around": 4.49, "median_bond_angstrom": 1.824}}, "largest_force_left_ev_angstrom": 0.055, "structure_from_learned_potential": {"lattice_angstrom": [[11.024, 0.0, 0.0], [0.0, 11.024, 0.0], [0.0, 0.0, 11.024]], "sites_fractional": [["Al", 0.9417, 0.519, 0.2268], ["O", 0.6346, 0.7929, 0.1994], ["O", 0.894, 0.7389, 0.6846], ["O", 0.9016, 0.3683, 0.2327], ["Al", 0.7979, 0.2949, 0.1347], ["Al", 0.3995, 0.5516, 0.7979], ["O", 0.9327, 0.2549, 0.616], ["Al", 0.7713, 0.0619, 0.3085], ["Al", 0.6581, 0.2013, 0.8247], ["Al", 0.0134, 0.2524, 0.2419], ["Al", 0.2693, 0.7261, 0.5089], ["O", 0.2994, 0.171, 0.3329], ["O", 0.8281, 0.6052, 0.2841], ["O", 0.6566, 0.9631, 0.0184], ["O", 0.2337, 0.1308, 0.0644], ["Al", 0.2987, 0.1355, 0.4944], ["Al", 0.7433, 0.8616, 0.1033], ["O", 0.2665, 0.0907, 0.7621], ["Al", 0.3992, 0.2947, 0.2812], ["Al", 0.5517, 0.0752, 0.0605], ["N", 0.0956, 0.9261, 0.7228], ["Al", 0.4542, 0.9062, 0.5894], ["O", 0.2502, 0.908, 0.9077], ["O", 0.5967, 0.2087, 0.9758], ["O", 0.6547, 0.0471, 0.7942], ["O", 0.9789, 0.5683, 0.0844], ["O", 0.0266, 0.9355, 0.0254], ["Al", 0.9981, 0.739, 0.0671], ["O", 0.8335, 0.9659, 0.1964], ["O", 0.4507, 0.0243, 0.9496], ["Al", 0.1102, 0.0968, 0.6984], ["O", 0.5436, 0.6408, 0.3832], ["O", 0.9966, 0.8742, 0.4625], ["Al", 0.2204, 0.0865, 0.2194], ["O", 0.8739, 0.8998, 0.8448], ["O", 0.2092, 0.455, 0.0002], ["O", 0.5374, 0.267, 0.7447], ["N", 0.338, 0.4325, 0.358], ["O", 0.1661, 0.7179, 0.0927], ["Al", 0.7657, 0.9456, 0.7384], ["Al", 0.9566, 0.2868, 0.7796], ["O", 0.3282, 0.6453, 0.9158], ["O", 0.9196, 0.1861, 0.1077], ["Al", 0.6071, 0.8275, 0.3823], ["Al", 0.8778, 0.733, 0.8545], ["Al", 0.4743, 0.3096, 0.9563], ["Al", 0.7995, 0.4417, 0.9094], ["Al", 0.0617, 0.5551, 0.5674], ["Al", 0.5385, 0.6169, 0.5605], ["Al", 0.5211, 0.7345, 0.1042], ["O", 0.7219, 0.207, 0.2521], ["O", 0.8865, 0.1099, 0.4091], ["O", 0.0018, 0.7639, 0.2403], ["O", 0.5538, 0.796, 0.5413], ["O", 0.223, 0.9412, 0.267], ["Al", 0.656, 0.2991, 0.3689], ["O", 0.7051, 0.5751, 0.542], ["O", 0.1354, 0.6945, 0.5925], ["Al", 0.8462, 0.6031, 0.6083], ["Al", 0.024, 0.8177, 0.6174], ["O", 0.6521, 0.9978, 0.3834], ["O", 0.0256, 0.6792, 0.9009], ["O", 0.3512, 0.2651, 0.5818], ["O", 0.3678, 0.6117, 0.5533], ["Al", 0.3411, 0.4468, 0.5421], ["Al", 0.1728, 0.4108, 0.339], ["O", 0.5272, 0.6156, 0.7286], ["Al", 0.0122, 0.9686, 0.8664], ["Al", 0.9635, 0.0334, 0.1293], ["N", 0.1352, 0.1151, 0.5288], ["O", 0.5119, 0.2351, 0.3849], ["O", 0.9658, 0.4104, 0.8961], ["O", 0.4673, 0.464, 0.9169], ["Al", 0.4059, 0.5827, 0.3147], ["O", 0.0045, 0.1284, 0.8266], ["Al", 0.7012, 0.5967, 0.3767], ["O", 0.6907, 0.2529, 0.5217], ["Al", 0.3027, 0.0704, 0.9264], ["Al", 0.6294, 0.6821, 0.8281], ["N", 0.7154, 0.4129, 0.0512], ["Al", 0.0632, 0.5253, 0.9572], ["Al", 0.3622, 0.52, 0.0315], ["O", 0.317, 0.4433, 0.7181], ["O", 0.7679, 0.5958, 0.8457], ["Al", 0.1442, 0.6874, 0.2505], ["O", 0.0907, 0.5402, 0.2924], ["Al", 0.5032, 0.0573, 0.3553], ["Al", 0.5851, 0.4577, 0.1457], ["O", 0.3272, 0.2547, 0.9032], ["Al", 0.2914, 0.2828, 0.7418], ["N", 0.4151, 0.3421, 0.1159], ["Al", 0.2781, 0.7784, 0.9956], ["O", 0.4876, 0.0942, 0.1998], ["O", 0.6691, 0.8239, 0.773], ["O", 0.4624, 0.8956, 0.3441], ["O", 0.4363, 0.0511, 0.5132], ["Al", 0.5325, 0.2895, 0.5863], ["O", 0.3846, 0.8183, 0.1113], ["O", 0.8412, 0.7639, 0.0253], ["Al", 0.558, 0.9231, 0.8662], ["O", 0.2976, 0.8647, 0.5812], ["O", 0.7886, 0.2979, 0.8191], ["O", 0.9514, 0.4943, 0.6627], ["O", 0.7532, 0.7689, 0.4065], ["Al", 0.0316, 0.0286, 0.4242], ["O", 0.6436, 0.4419, 0.3009], ["O", 0.1642, 0.4397, 0.5233], ["O", 0.5571, 0.7528, 0.9509], ["Al", 0.8224, 0.1608, 0.5521], ["O", 0.4377, 0.9063, 0.7493], ["O", 0.1296, 0.2775, 0.711], ["Al", 0.0782, 0.2846, 0.547], ["O", 0.0569, 0.0877, 0.2588], ["Al", 0.2504, 0.3012, 0.0575], ["O", 0.826, 0.0237, 0.6215], ["N", 0.4676, 0.5827, 0.1504], ["Al", 0.9056, 0.7454, 0.3715], ["O", 0.0591, 0.3038, 0.3887], ["Al", 0.268, 0.9156, 0.7408], ["Al", 0.3405, 0.8439, 0.2643], ["O", 0.508, 0.4405, 0.5486], ["O", 0.947, 0.6297, 0.4793], ["N", 0.2831, 0.7052, 0.3393], ["O", 0.1557, 0.3134, 0.1899]]}, "structure_after_r2scan": {"lattice_angstrom": [[11.262, 0.079, 0.03], [0.079, 10.861, 0.018], [0.03, 0.018, 10.938]], "sites_fractional": [["Al", 0.9452, 0.5219, 0.2301], ["O", 0.6349, 0.7871, 0.199], ["O", 0.8962, 0.7379, 0.6857], ["O", 0.9024, 0.3698, 0.2372], ["Al", 0.8032, 0.2966, 0.137], ["Al", 0.4017, 0.5495, 0.7993], ["O", 0.9353, 0.2518, 0.6168], ["Al", 0.7709, 0.0616, 0.3108], ["Al", 0.6557, 0.2061, 0.8241], ["Al", 0.0114, 0.252, 0.2455], ["Al", 0.2692, 0.7255, 0.5079], ["O", 0.3003, 0.1687, 0.3331], ["O", 0.8289, 0.6086, 0.283], ["O", 0.6554, 0.9654, 0.0273], ["O", 0.2279, 0.1272, 0.0606], ["Al", 0.2958, 0.1334, 0.4951], ["Al", 0.7435, 0.8592, 0.1063], ["O", 0.2643, 0.0865, 0.7592], ["Al", 0.4014, 0.2884, 0.274], ["Al", 0.5519, 0.0804, 0.0631], ["N", 0.0951, 0.9232, 0.7251], ["Al", 0.4529, 0.9056, 0.5933], ["O", 0.2531, 0.9056, 0.9088], ["O", 0.5925, 0.2151, 0.9764], ["O", 0.6534, 0.048, 0.8016], ["O", 0.9831, 0.5688, 0.0863], ["O", 0.0232, 0.9285, 0.0263], ["Al", 0.9995, 0.7424, 0.0661], ["O", 0.8342, 0.9621, 0.2002], ["O", 0.4509, 0.0259, 0.9553], ["Al", 0.1115, 0.0959, 0.7002], ["O", 0.547, 0.6396, 0.3834], ["O", 0.9923, 0.8762, 0.464], ["Al", 0.2152, 0.0908, 0.2192], ["O", 0.8717, 0.9031, 0.845], ["O", 0.2044, 0.4536, 0.9945], ["O", 0.5396, 0.2624, 0.7353], ["N", 0.3386, 0.4297, 0.3555], ["O", 0.1654, 0.719, 0.0927], ["Al", 0.7627, 0.9481, 0.7406], ["Al", 0.956, 0.2865, 0.7794], ["O", 0.3323, 0.6415, 0.9198], ["O", 0.9208, 0.1843, 0.11], ["Al", 0.6056, 0.828, 0.3811], ["Al", 0.8764, 0.734, 0.8556], ["Al", 0.4636, 0.3046, 0.9581], ["Al", 0.8027, 0.4418, 0.9057], ["Al", 0.0607, 0.555, 0.5621], ["Al", 0.538, 0.6138, 0.5598], ["Al", 0.521, 0.7359, 0.1025], ["O", 0.7222, 0.2079, 0.2504], ["O", 0.8855, 0.1121, 0.4083], ["O", 0.0027, 0.7656, 0.2419], ["O", 0.5511, 0.7967, 0.5396], ["O", 0.2239, 0.9421, 0.2643], ["Al", 0.656, 0.3004, 0.3678], ["O", 0.707, 0.5752, 0.5458], ["O", 0.1342, 0.6949, 0.5859], ["Al", 0.847, 0.6005, 0.6109], ["Al", 0.0226, 0.817, 0.6186], ["O", 0.649, 0.9996, 0.3799], ["O", 0.0231, 0.6802, 0.8996], ["O", 0.3471, 0.2653, 0.5801], ["O", 0.3695, 0.6121, 0.551], ["Al", 0.3421, 0.4456, 0.541], ["Al", 0.1754, 0.4082, 0.3393], ["O", 0.5264, 0.615, 0.7288], ["Al", 0.0089, 0.9672, 0.8663], ["Al", 0.963, 0.0285, 0.1332], ["N", 0.135, 0.1132, 0.5291], ["O", 0.5133, 0.2391, 0.3912], ["O", 0.9642, 0.41, 0.895], ["O", 0.4686, 0.4586, 0.9155], ["Al", 0.41, 0.5798, 0.3159], ["O", 0.0057, 0.1289, 0.8284], ["Al", 0.706, 0.6013, 0.3808], ["O", 0.694, 0.2556, 0.5188], ["Al", 0.3039, 0.0681, 0.925], ["Al", 0.6298, 0.6815, 0.8241], ["N", 0.7271, 0.4181, 0.0511], ["Al", 0.0616, 0.5245, 0.9558], ["Al", 0.3659, 0.5088, 0.0366], ["O", 0.3177, 0.445, 0.7173], ["O", 0.7687, 0.5961, 0.8403], ["Al", 0.1452, 0.6899, 0.2516], ["O", 0.0923, 0.5409, 0.295], ["Al", 0.5021, 0.0597, 0.3556], ["Al", 0.6133, 0.4803, 0.1485], ["O", 0.3252, 0.2496, 0.8966], ["Al", 0.2877, 0.284, 0.7387], ["N", 0.393, 0.3401, 0.11], ["Al", 0.2788, 0.7747, 0.9978], ["O", 0.4874, 0.1142, 0.2024], ["O", 0.6698, 0.8242, 0.7698], ["O", 0.464, 0.898, 0.3357], ["O", 0.4344, 0.0503, 0.5126], ["Al", 0.5313, 0.2851, 0.5777], ["O", 0.3845, 0.8153, 0.1109], ["O", 0.8416, 0.762, 0.0264], ["Al", 0.5564, 0.9237, 0.8674], ["O", 0.2995, 0.8633, 0.5839], ["O", 0.7883, 0.2973, 0.8179], ["O", 0.9549, 0.4896, 0.6591], ["O", 0.7518, 0.7724, 0.4072], ["Al", 0.0295, 0.0308, 0.4262], ["O", 0.6544, 0.4466, 0.3028], ["O", 0.1666, 0.4395, 0.5223], ["O", 0.5601, 0.7544, 0.9494], ["Al", 0.823, 0.165, 0.5525], ["O", 0.4371, 0.9063, 0.7529], ["O", 0.1292, 0.278, 0.7116], ["Al", 0.078, 0.2866, 0.5494], ["O", 0.0553, 0.0849, 0.2613], ["Al", 0.2406, 0.2995, 0.0545], ["O", 0.819, 0.0258, 0.6212], ["N", 0.4759, 0.5789, 0.1499], ["Al", 0.9031, 0.7491, 0.3714], ["O", 0.0591, 0.305, 0.391], ["Al", 0.2655, 0.9128, 0.7421], ["Al", 0.3408, 0.8452, 0.2637], ["O", 0.5073, 0.4403, 0.5458], ["O", 0.9439, 0.6303, 0.479], ["N", 0.2852, 0.7044, 0.3372], ["O", 0.1512, 0.3072, 0.1909]]}, "run_times": ["r²SCAN and HSE06 on the channel's crystal in our DFT code (8 atoms): 8 s on 16 vCPUs (Intel Xeon).", "melt and quench of the insulator on the channel with PET-MAD, 10 runs (296 atoms): 964 to 4,364 s each on 16 vCPUs (AMD EPYC, Intel Xeon).", "r²SCAN relaxation of the stack in our DFT code, 10 runs (392 atoms): 112 to 339 s each on 16 vCPUs (AMD EPYC, Intel Xeon).", "melt, quench and vibrations of the glass with PET-MAD, on its energy's gradient, 6 runs (124 atoms): 2,167 to 2,810 s each on 4 vCPUs (Intel Xeon).", "r²SCAN relaxation of the glass in our DFT code, 6 runs (124 atoms): 77 to 310 s each on 16 vCPUs (AMD EPYC).", "levels of the glass in our DFT code, once with HSE06 and twice with dielectric-dependent PBE0, 6 runs (124 atoms): 127 to 286 s each on 16 vCPUs (AMD EPYC, Intel Xeon)."]}